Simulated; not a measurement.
{"series": "On the (10-14) face of a dichloride of the CdCl₂ type, a metal atom takes 1 OCH₃ in exchange for the surface's halide", "what_changes": "the compound", "about": "These values are gathered from the members' own records, and the series may have further members that aren't given here. A pair of members is compared in the methods that have both. The methods disagree on it if two put it in opposite orders, each by more than any stated margin, and it's otherwise too close to tell if one is within that margin. Signs are counted likewise. A percentage is null where the mean size is within the margin. Agreement between methods doesn't show that they're right.", "quantities": [{"quantity": "the energy to take up the last ligand from its acid, in eV", "methods_and_checks": ["A model of a step in thermal atomic layer etching. Materials and reagents are varied systematically, so this pair needn't be a known or workable etch. Each value is the energy of its equation's right side less the left, so a large positive one is a very unfavourable step. What isn't in square brackets is a gas. Each gas is the one written molecule, though some would condense or form dimers, as those of Al and Ga do strongly. Plane-wave PAW DFT, with no zero-point terms. Learned potentials proposed the structures, r²SCAN+rVV10 converged them, and any other method is a single point on those. RPBE has no dispersion term, so can put a state that dispersion binds, as it does a large adsorbed molecule, far too high. This sort missed our check against the temperatures at which chlorosilanes and TiCl₄ begin to etch fluoride powders, which tests only an order. Over 17 cases, the energy of an atom's whole removal from one flat face in r²SCAN+rVV10 put 28 of 38 like pairs (74%) in the measured order, where the mark was 75% and chance gives 50%. Those cases rest on seven slabs, and no other ligand or sort of surface was tested. With two or more ligands on the atom, one search alone can miss a far lower form. "], "members": [{"member": "CoCl₂", "note": "[surface] + CH₃OH → [Co with 1 OCH₃] + HCl. HSE06-D3(BJ) and ωB97M-V are less sure here.", "r²SCAN+rVV10": 0.41, "HSE06-D3(BJ)": 0.54, "rev-vdW-DF2": 0.45, "RPBE": 0.66, "ωB97M-V": 0.38}, {"member": "MgCl₂", "note": "[surface] + CH₃OH → [Mg with 1 OCH₃] + HCl.", "r²SCAN+rVV10": 0.22, "HSE06-D3(BJ)": 0.32, "rev-vdW-DF2": 0.17, "RPBE": 0.36, "ωB97M-V": 0.22}, {"member": "MnCl₂", "note": "[surface] + CH₃OH → [Mn with 1 OCH₃] + HCl.", "r²SCAN+rVV10": 0.45, "HSE06-D3(BJ)": 0.58, "rev-vdW-DF2": 0.42, "RPBE": 0.61, "ωB97M-V": 0.46}, {"member": "NiCl₂", "note": "[surface] + CH₃OH → [Ni with 1 OCH₃] + HCl.", "r²SCAN+rVV10": 0.31, "HSE06-D3(BJ)": 0.45, "rev-vdW-DF2": 0.38, "RPBE": 0.63, "ωB97M-V": 0.29}], "agreement": {"margin": 0.03, "all methods but RPBE": {"on_each_member's_sign": {"agree": 4, "disagree": 0}, "on_each_pair's_order": {"agree": 5, "disagree": 0, "too_close_to_tell": 1}}, "all methods": {"on_each_member's_sign": {"agree": 4, "disagree": 0}, "on_each_pair's_order": {"agree": 3, "disagree": 1, "too_close_to_tell": 2}}, "HSE06-D3(BJ) against r²SCAN+rVV10": {"on_each_member's_sign": {"agree": 4, "disagree": 0}, "on_each_pair's_order": {"agree": 6, "disagree": 0}, "mean_difference": 0.125, "mean_absolute_difference_as_percent_of_the_mean_size": 36.0, "mean_absolute_difference_in_changes_between_members_as_percent_of_their_mean_size": 15.2}, "rev-vdW-DF2 against r²SCAN+rVV10": {"on_each_member's_sign": {"agree": 4, "disagree": 0}, "on_each_pair's_order": {"agree": 5, "disagree": 0, "too_close_to_tell": 1}, "mean_difference": 0.0075, "mean_absolute_difference_as_percent_of_the_mean_size": 13.7, "mean_absolute_difference_in_changes_between_members_as_percent_of_their_mean_size": 54.4}, "ωB97M-V against r²SCAN+rVV10": {"on_each_member's_sign": {"agree": 4, "disagree": 0}, "on_each_pair's_order": {"agree": 6, "disagree": 0}, "mean_difference": -0.01, "mean_absolute_difference_as_percent_of_the_mean_size": 4.3, "mean_absolute_difference_in_changes_between_members_as_percent_of_their_mean_size": 17.7}, "RPBE against r²SCAN+rVV10": {"on_each_member's_sign": {"agree": 4, "disagree": 0}, "on_each_pair's_order": {"agree": 3, "disagree": 1, "too_close_to_tell": 2}, "mean_difference": 0.217, "mean_absolute_difference_as_percent_of_the_mean_size": 62.6, "mean_absolute_difference_in_changes_between_members_as_percent_of_their_mean_size": 79.7}}}, {"quantity": "the energy for the atom to leave with its ligands, in eV", "methods_and_checks": ["A model of a step in thermal atomic layer etching. Materials and reagents are varied systematically, so this pair needn't be a known or workable etch. Each value is the energy of its equation's right side less the left, so a large positive one is a very unfavourable step. What isn't in square brackets is a gas. Each gas is the one written molecule, though some would condense or form dimers, as those of Al and Ga do strongly. Plane-wave PAW DFT, with no zero-point terms. Learned potentials proposed the structures, r²SCAN+rVV10 converged them, and any other method is a single point on those. RPBE has no dispersion term, so can put a state that dispersion binds, as it does a large adsorbed molecule, far too high. This sort missed our check against the temperatures at which chlorosilanes and TiCl₄ begin to etch fluoride powders, which tests only an order. Over 17 cases, the energy of an atom's whole removal from one flat face in r²SCAN+rVV10 put 28 of 38 like pairs (74%) in the measured order, where the mark was 75% and chance gives 50%. Those cases rest on seven slabs, and no other ligand or sort of surface was tested. With two or more ligands on the atom, one search alone can miss a far lower form. "], "members": [{"member": "CoCl₂", "note": "[Co with 1 OCH₃] → [vacancy] + CoCl(OCH₃). HSE06-D3(BJ) and ωB97M-V are less sure here.", "r²SCAN+rVV10": 3.06, "HSE06-D3(BJ)": 3.25, "rev-vdW-DF2": 2.18, "RPBE": 0.82, "ωB97M-V": 3.48}, {"member": "MgCl₂", "note": "[Mg with 1 OCH₃] → [vacancy] + MgCl(OCH₃).", "r²SCAN+rVV10": 4.02, "HSE06-D3(BJ)": 4.05, "rev-vdW-DF2": 3.69, "RPBE": 2.49, "ωB97M-V": 4.02}, {"member": "MnCl₂", "note": "[Mn with 1 OCH₃] → [vacancy] + MnCl(OCH₃).", "r²SCAN+rVV10": 3.2, "HSE06-D3(BJ)": 3.35, "rev-vdW-DF2": 2.59, "RPBE": 1.25, "ωB97M-V": 3.53}, {"member": "NiCl₂", "note": "[Ni with 1 OCH₃] → [vacancy] + NiCl(OCH₃).", "r²SCAN+rVV10": 3.72, "HSE06-D3(BJ)": 3.55, "rev-vdW-DF2": 2.8, "RPBE": 1.27, "ωB97M-V": 3.9}], "agreement": {"margin": 0.03, "all methods but RPBE": {"on_each_member's_sign": {"agree": 4, "disagree": 0}, "on_each_pair's_order": {"agree": 6, "disagree": 0}}, "all methods": {"on_each_member's_sign": {"agree": 4, "disagree": 0}, "on_each_pair's_order": {"agree": 5, "disagree": 0, "too_close_to_tell": 1}}, "HSE06-D3(BJ) against r²SCAN+rVV10": {"on_each_member's_sign": {"agree": 4, "disagree": 0}, "on_each_pair's_order": {"agree": 6, "disagree": 0}, "mean_difference": 0.05, "mean_absolute_difference_as_percent_of_the_mean_size": 3.9, "mean_absolute_difference_in_changes_between_members_as_percent_of_their_mean_size": 35.3}, "rev-vdW-DF2 against r²SCAN+rVV10": {"on_each_member's_sign": {"agree": 4, "disagree": 0}, "on_each_pair's_order": {"agree": 6, "disagree": 0}, "mean_difference": -0.685, "mean_absolute_difference_as_percent_of_the_mean_size": 19.6, "mean_absolute_difference_in_changes_between_members_as_percent_of_their_mean_size": 60.0}, "ωB97M-V against r²SCAN+rVV10": {"on_each_member's_sign": {"agree": 4, "disagree": 0}, "on_each_pair's_order": {"agree": 6, "disagree": 0}, "mean_difference": 0.232, "mean_absolute_difference_as_percent_of_the_mean_size": 6.6, "mean_absolute_difference_in_changes_between_members_as_percent_of_their_mean_size": 41.5}, "RPBE against r²SCAN+rVV10": {"on_each_member's_sign": {"agree": 4, "disagree": 0}, "on_each_pair's_order": {"agree": 5, "disagree": 0, "too_close_to_tell": 1}, "mean_difference": -2.04, "mean_absolute_difference_as_percent_of_the_mean_size": 58.4, "mean_absolute_difference_in_changes_between_members_as_percent_of_their_mean_size": 89.7}}}, {"quantity": "the energy of the whole removal from this site, in eV", "methods_and_checks": ["A model of a step in thermal atomic layer etching. Materials and reagents are varied systematically, so this pair needn't be a known or workable etch. Each value is the energy of its equation's right side less the left, so a large positive one is a very unfavourable step. What isn't in square brackets is a gas. Each gas is the one written molecule, though some would condense or form dimers, as those of Al and Ga do strongly. Plane-wave PAW DFT, with no zero-point terms. Learned potentials proposed the structures, r²SCAN+rVV10 converged them, and any other method is a single point on those. RPBE has no dispersion term, so can put a state that dispersion binds, as it does a large adsorbed molecule, far too high. This sort missed our check against the temperatures at which chlorosilanes and TiCl₄ begin to etch fluoride powders, which tests only an order. Over 17 cases, the energy of an atom's whole removal from one flat face in r²SCAN+rVV10 put 28 of 38 like pairs (74%) in the measured order, where the mark was 75% and chance gives 50%. Those cases rest on seven slabs, and no other ligand or sort of surface was tested. With two or more ligands on the atom, one search alone can miss a far lower form. "], "members": [{"member": "CoCl₂", "note": "[surface] + CH₃OH → [vacancy] + CoCl(OCH₃) + HCl. HSE06-D3(BJ) is less sure here.", "r²SCAN+rVV10": 3.47, "HSE06-D3(BJ)": 3.79, "rev-vdW-DF2": 2.63, "RPBE": 1.48, "ωB97M-V": 3.86}, {"member": "MgCl₂", "note": "[surface] + CH₃OH → [vacancy] + MgCl(OCH₃) + HCl.", "r²SCAN+rVV10": 4.24, "HSE06-D3(BJ)": 4.37, "rev-vdW-DF2": 3.85, "RPBE": 2.85, "ωB97M-V": 4.24}, {"member": "MnCl₂", "note": "[surface] + CH₃OH → [vacancy] + MnCl(OCH₃) + HCl.", "r²SCAN+rVV10": 3.65, "HSE06-D3(BJ)": 3.92, "rev-vdW-DF2": 3.01, "RPBE": 1.86, "ωB97M-V": 3.99}, {"member": "NiCl₂", "note": "[surface] + CH₃OH → [vacancy] + NiCl(OCH₃) + HCl.", "r²SCAN+rVV10": 4.04, "HSE06-D3(BJ)": 4.01, "rev-vdW-DF2": 3.18, "RPBE": 1.9, "ωB97M-V": 4.19}], "agreement": {"margin": 0.03, "all methods but RPBE": {"on_each_member's_sign": {"agree": 4, "disagree": 0}, "on_each_pair's_order": {"agree": 6, "disagree": 0}}, "all methods": {"on_each_member's_sign": {"agree": 4, "disagree": 0}, "on_each_pair's_order": {"agree": 6, "disagree": 0}}, "HSE06-D3(BJ) against r²SCAN+rVV10": {"on_each_member's_sign": {"agree": 4, "disagree": 0}, "on_each_pair's_order": {"agree": 6, "disagree": 0}, "mean_difference": 0.172, "mean_absolute_difference_as_percent_of_the_mean_size": 4.9, "mean_absolute_difference_in_changes_between_members_as_percent_of_their_mean_size": 44.1}, "rev-vdW-DF2 against r²SCAN+rVV10": {"on_each_member's_sign": {"agree": 4, "disagree": 0}, "on_each_pair's_order": {"agree": 6, "disagree": 0}, "mean_difference": -0.683, "mean_absolute_difference_as_percent_of_the_mean_size": 17.7, "mean_absolute_difference_in_changes_between_members_as_percent_of_their_mean_size": 59.6}, "ωB97M-V against r²SCAN+rVV10": {"on_each_member's_sign": {"agree": 4, "disagree": 0}, "on_each_pair's_order": {"agree": 6, "disagree": 0}, "mean_difference": 0.22, "mean_absolute_difference_as_percent_of_the_mean_size": 5.7, "mean_absolute_difference_in_changes_between_members_as_percent_of_their_mean_size": 50.4}, "RPBE against r²SCAN+rVV10": {"on_each_member's_sign": {"agree": 4, "disagree": 0}, "on_each_pair's_order": {"agree": 6, "disagree": 0}, "mean_difference": -1.83, "mean_absolute_difference_as_percent_of_the_mean_size": 47.5, "mean_absolute_difference_in_changes_between_members_as_percent_of_their_mean_size": 90.7}}}, {"quantity": "the energy of the whole removal from the bulk crystal, in eV", "methods_and_checks": ["A model of a step in thermal atomic layer etching. Materials and reagents are varied systematically, so this pair needn't be a known or workable etch. Each value is the energy of its equation's right side less the left, so a large positive one is a very unfavourable step. What isn't in square brackets is a gas. Each gas is the one written molecule, though some would condense or form dimers, as those of Al and Ga do strongly. Plane-wave PAW DFT, with no zero-point terms. Learned potentials proposed the structures, r²SCAN+rVV10 converged them, and any other method is a single point on those. RPBE has no dispersion term, so can put a state that dispersion binds, as it does a large adsorbed molecule, far too high. This sort missed our check against the temperatures at which chlorosilanes and TiCl₄ begin to etch fluoride powders, which tests only an order. Over 17 cases, the energy of an atom's whole removal from one flat face in r²SCAN+rVV10 put 28 of 38 like pairs (74%) in the measured order, where the mark was 75% and chance gives 50%. Those cases rest on seven slabs, and no other ligand or sort of surface was tested. With two or more ligands on the atom, one search alone can miss a far lower form. "], "members": [{"member": "CoCl₂", "note": "[Co's share of the crystal] + CH₃OH → CoCl(OCH₃) + HCl.", "r²SCAN+rVV10": 2.93, "HSE06-D3(BJ)": 3.11, "rev-vdW-DF2": 2.39, "RPBE": 1.37, "ωB97M-V": 3.13}, {"member": "MgCl₂", "note": "[Mg's share of the crystal] + CH₃OH → MgCl(OCH₃) + HCl.", "r²SCAN+rVV10": 3.56, "HSE06-D3(BJ)": 3.67, "rev-vdW-DF2": 3.2, "RPBE": 2.39, "ωB97M-V": 3.55}, {"member": "MnCl₂", "note": "[Mn's share of the crystal] + CH₃OH → MnCl(OCH₃) + HCl.", "r²SCAN+rVV10": 3.13, "HSE06-D3(BJ)": 3.32, "rev-vdW-DF2": 2.6, "RPBE": 1.65, "ωB97M-V": 3.37}, {"member": "NiCl₂", "note": "[Ni's share of the crystal] + CH₃OH → NiCl(OCH₃) + HCl.", "r²SCAN+rVV10": 3.23, "HSE06-D3(BJ)": 3.26, "rev-vdW-DF2": 2.46, "RPBE": 1.4, "ωB97M-V": 3.35}], "agreement": {"margin": 0.03, "all methods but RPBE": {"on_each_member's_sign": {"agree": 4, "disagree": 0}, "on_each_pair's_order": {"agree": 5, "disagree": 1}}, "all methods": {"on_each_member's_sign": {"agree": 4, "disagree": 0}, "on_each_pair's_order": {"agree": 4, "disagree": 1, "too_close_to_tell": 1}}, "HSE06-D3(BJ) against r²SCAN+rVV10": {"on_each_member's_sign": {"agree": 4, "disagree": 0}, "on_each_pair's_order": {"agree": 5, "disagree": 1}, "mean_difference": 0.127, "mean_absolute_difference_as_percent_of_the_mean_size": 4.0, "mean_absolute_difference_in_changes_between_members_as_percent_of_their_mean_size": 27.6}, "rev-vdW-DF2 against r²SCAN+rVV10": {"on_each_member's_sign": {"agree": 4, "disagree": 0}, "on_each_pair's_order": {"agree": 5, "disagree": 1}, "mean_difference": -0.55, "mean_absolute_difference_as_percent_of_the_mean_size": 17.1, "mean_absolute_difference_in_changes_between_members_as_percent_of_their_mean_size": 62.3}, "ωB97M-V against r²SCAN+rVV10": {"on_each_member's_sign": {"agree": 4, "disagree": 0}, "on_each_pair's_order": {"agree": 5, "disagree": 0, "too_close_to_tell": 1}, "mean_difference": 0.137, "mean_absolute_difference_as_percent_of_the_mean_size": 4.4, "mean_absolute_difference_in_changes_between_members_as_percent_of_their_mean_size": 41.7}, "RPBE against r²SCAN+rVV10": {"on_each_member's_sign": {"agree": 4, "disagree": 0}, "on_each_pair's_order": {"agree": 4, "disagree": 1, "too_close_to_tell": 1}, "mean_difference": -1.51, "mean_absolute_difference_as_percent_of_the_mean_size": 47.0, "mean_absolute_difference_in_changes_between_members_as_percent_of_their_mean_size": 103.5}}}]}